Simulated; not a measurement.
{"formula": "Ca4PtAg2", "space_group": "R-3m", "property": "relaxed structure and formation energy", "method": {"name": "r²SCAN", "program": "our DFT code", "known_error": "On alloys and other crystals with few anions or none in our tests, it missed measured formation enthalpies by 0.05 eV per atom and volumes by 1.5% on average. Its competing phases and elements may have used any of our builds. Put on one zero, their energies agreed within 0.13 meV per atom in nine of ten, but about one magnetic run in fifty ended in another state."}, "notes": ["A learned potential took the relaxation's first steps, and DFT finished it. No distortion of lower symmetry was looked for, except any that an order of spins or orbitals brings, so the crystal may be unstable against one.", "The values with spin–orbit coupling rest on a further run, with no atom moved. All the others leave it out. In our tests on six compounds, our DFT code and VASP differed by 0.01 eV per atom on average in the coupling's effect on the formation energy.", "The hull is built from a list of measured and predicted phases of these elements, in the same method. Most of those were relaxed by a learned potential and then loosely by DFT, which in a few left the potential's cell as it was.", "In our tests the cohesive energies of 22 transition metals missed by 0.4 eV per atom on average, and a compound carries its elements' errors in proportion.", "The states at the Fermi level are averaged over about 0.1 eV.", "A label such as Ca1 counts that element's sites, in the structure's order.", "The formation energy is relative to fcc Ca, fcc Pt and fcc Ag.", "Our list of phases has no other structure of this formula, so none was compared."], "values": {"formation_energy_eV_per_atom": -0.433, "energy_above_hull_meV_per_atom": 94, "cohesive_energy_eV_per_atom": 3.26, "band_gap_eV": 0.0, "states_at_fermi_level_per_eV_per_atom": 0.54, "unenhanced_sommerfeld_coefficient_mJ_per_K2_per_mol_of_atoms": 1.27, "density_g_per_cm3": 5.04, "volume_Å3_per_atom": 26.87, "magnetic_order": "none", "formation_energy_with_spin_orbit_eV_per_atom": -0.421, "band_gap_with_spin_orbit_eV": 0.0, "states_at_fermi_level_with_spin_orbit_per_eV_per_atom": 0.57, "dimensions_of_bonding": 3, "is_polar": false, "nearest_neighbours_Å": {"Ca–Pt": 3.06, "Ca–Ag": 3.07}, "neighbours": {"Ca1": "1 Pt at 3.06 Å, 4 Ag (3 at 3.08 and 1 at 3.23 Å) and 6 Ca (3 at 3.62 and 3 at 3.72 Å)", "Ca2": "4 Ag (1 at 3.07 and 3 at 3.16 Å), 3 Pt at 3.08 Å and 6 Ca (3 at 3.49 and 3 at 3.62 Å)", "Pt": "8 Ca (2 at 3.06 and 6 at 3.08 Å) and 6 Ag at 3.62 Å", "Ag": "8 Ca at 3.07 to 3.23 Å and 3 Pt at 3.62 Å"}, "lowest_mixture_of_other_formulas": [{"formula": "Ca5Pt2Ag", "space_group": "I4/mcm", "share_of_atoms": 0.571, "formation_energy_eV_per_atom": -0.693, "structure_is_from": "Alexandria"}, {"formula": "CaAg", "space_group": "Cmcm", "share_of_atoms": 0.429, "formation_energy_eV_per_atom": -0.306, "structure_is_from": "the Materials Project"}], "energy_above_that_mixture_meV_per_atom": 94}, "structure": {"cell": {"a": 5.083, "c": 25.226}, "sites": [["Ca", "6c", 0, 0, 0.1213], ["Ca", "6c", 0, 0, 0.3709], ["Pt", "3a", 0, 0, 0], ["Ag", "6c", 0, 0, 0.2493]], "relaxed_in": "r²SCAN", "before_relaxation": {"source": "a calculated one from the Alexandria database", "space_group": "R-3m", "cell": {"a": 5.137, "c": 25.232}, "sites": [["Ca", "6c", 0, 0, 0.1209], ["Ca", "6c", 0, 0, 0.3708], ["Pt", "3a", 0, 0, 0], ["Ag", "6c", 0, 0, 0.2486]]}}, "notes_on_the_results": {"notes": ["No lower state came from starting with parallel or opposed spins."]}, "run_times": {"relaxation_and_ground_state": ["The learned potential PET-MAD, first guess at the structure, which DFT may not use (7 atoms): 11 s on 4 vCPUs (AMD EPYC).", "Our DFT code, r²SCAN single point, 11 runs: from 9 s (7 atoms, 196 k-points, light settings) to 47 s (14 atoms, 98 k-points, spin-polarised, light settings) on 4 vCPUs (Intel Xeon), summing to 4.3 min.", "Our DFT code, r²SCAN relaxation (7 atoms, 242 k-points, 5 steps): 23 s on 4 vCPUs (Intel Xeon).", "Our DFT code, r²SCAN single point with band energies (7 atoms, 256 k-points, bands at 150 k-points): 10 s on 16 vCPUs (Intel Xeon).", "Our DFT code, r²SCAN single point with density of states (7 atoms, 108 k-points, 864-point k-mesh for the density of states): 19 s on 4 vCPUs (Intel Xeon).", "Our DFT code, r²SCAN+SOC single point with density of states (7 atoms, 108 k-points, 864-point k-mesh for the density of states): 27 s on 16 vCPUs (Intel Xeon).", "Together these used 31 vCPU-minutes."]}}